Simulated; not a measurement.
{"formula": "Li2CuBr4", "space_group": "C2/m", "property": "relaxed structure and formation energy", "method": {"name": "r²SCAN+U (U = 3 eV on Cu)", "program": "dft", "known_error": "On oxides, oxysalts and halides of mono- and divalent Cu in our tests, each left out of the fit of its elements' energies, it missed measured formation enthalpies by 0.02 eV per atom on average. Its competing phases and elements may have used any of our builds. Put on one zero, their energies agreed within 0.13 meV per atom in nine of ten, but about one magnetic run in fifty ended in another state."}, "notes": ["A learned potential took the relaxation's first steps, and DFT finished it. No distortion of lower symmetry was looked for, except any that an order of spins or orbitals brings, so the crystal may be unstable against one.", "The hull is built from a list of measured and predicted phases of these elements, in the same method. Most of those were relaxed by a learned potential and then loosely by DFT, which in a few left the potential's cell as it was.", "The energies of the metals with a U, and of O₂, F₂ and Cl₂, each have a shift that is fitted to measured formation enthalpies.", "A label such as Br1 counts that element's sites, in the structure's order.", "The formation energy is relative to bcc Li, Cu's fitted energy and solid Br₂.", "Its gap is called direct or indirect in the zone of the magnetic cell, which is twice as large as the crystal's primitive cell and folds its bands.", "In our tests on five chlorides and bromides, the gap in r²SCAN with a U was up to 1.5 eV too narrow.", "r²SCAN+U can choose the wrong magnetic order, or give one to a crystal that really has none."], "caution": "Some of these results are doubtful; see the notes after them.", "values": {"formation_energy_eV_per_atom": -1.172, "energy_above_hull_meV_per_atom": 21, "band_gap_eV": 1.06, "gap_is_direct": false, "least_direct_gap_eV": 1.2, "density_g_per_cm3": 4.07, "volume_Å3_per_atom": 23.12, "magnetic_order": "antiferromagnetic", "kind_of_order_is_decided_in_this_method": true, "net_moment_μB_per_formula_unit": 0.0, "dimensions_of_bonding": 3, "is_polar": false, "nearest_neighbours_Å": {"Cu–Br": 2.45, "Li–Br": 2.65}, "neighbours": {"Li": "6 Br (2 at 2.65, 2 at 2.69 and 2 at 2.86 Å) [LiBr₆ octahedron, angles 82 to 98°]", "Cu": "6 Br (2 at 2.45, 2 at 2.48 and 2 at 3.01 Å) [CuBr₆ octahedron, uneven bonds]", "Br1": "1 Cu at 2.48 Å and 4 Li (2 at 2.69 and 2 at 2.86 Å)", "Br2": "2 Cu at 2.45 and 3.01 Å and 2 Li at 2.65 Å"}, "shortest_distances_of_other_pairs_Å": {"Li–Cu": 3.76, "Li–Li": 3.92, "Cu–Cu": 3.92}, "lowest_mixture_of_other_formulas": [{"formula": "LiBr", "space_group": "P6_3mc", "share_of_atoms": 0.571, "formation_energy_eV_per_atom": -1.743, "structure_is_from": "the Materials Project"}, {"formula": "CuBr2", "space_group": "C2/m", "share_of_atoms": 0.429, "formation_energy_eV_per_atom": -0.459, "structure_is_from": "the Materials Project"}], "energy_above_that_mixture_meV_per_atom": 21}, "structure": {"cell": {"a": 7.833, "b": 10.559, "c": 3.923, "beta": 93.71}, "sites": [["Li", "4e", 0.25, 0.25, 0], ["Cu", "2c", 0, 0, 0.5], ["Br", "4h", 0, 0.235, 0.5], ["Br", "4i", 0.2402, 0, 0.9328]], "relaxed_in": "r²SCAN+U (U = 3 eV on Cu)", "before_relaxation": {"source": "a calculated one, made by putting other elements into a structure from the Materials Project or the Crystallography Open Database and relaxing it with the learned potential PET-OMat", "space_group": "C2/m", "cell": {"a": 7.915, "b": 10.57, "c": 3.993, "beta": 95.68}, "sites": [["Li", "4e", 0.25, 0.25, 0], ["Cu", "2c", 0, 0, 0.5], ["Br", "4h", 0, 0.2357, 0.5], ["Br", "4i", 0.2418, 0, 0.9345]]}}, "notes_on_the_results": {"notes": ["Through its 6 Br, Li shares edges with 4 Li and 4 Cu, and corners with 6 Li (Li–Br–Li 168 to 174°). Through its 6 Br, Cu shares edges with 8 Li and 2 Cu.", "The LiBr in the mixture lies 7 meV per atom below its usual form, which is in space group Fm-3m (COD 9008664).", "Another structure of this formula, one built by analogy with a form of Cs₂CuBr₄, in space group Cmcm, lies 98 meV per atom above the crystal.", "Occupations of the d shells' natural orbitals, out of 1 for each spin, with U = 3 eV on Cu: Cu, majority 1.00 × 4, 0.99 and minority 1.00 × 3, 0.99, 0.55.", "The electrons with a U may settle in several states, and this is the lowest that a search found in this cell."]}, "run_times": {"relaxation_and_ground_state": ["r²SCAN+U single point, 10 runs: from 5 s (7 atoms, 54 k-points, spin-polarised) to 33 s (7 atoms, 256 k-points, spin-polarised) on 4 vCPUs, summing to 2.1 min.", "r²SCAN+U single point, 6 runs (14 atoms, spin-polarised): from 6 s (4×4×4 k-mesh, light settings) to 21 s (64 k-points, light settings) on 16 vCPUs (Intel Xeon), summing to 76 s.", "r²SCAN+U search for the lowest filling of the orbitals, 2 runs (spin-polarised, light settings): 10 s (14 atoms, 8 k-points) and 13 s (7 atoms, 16 k-points) on 4 vCPUs (AMD EPYC).", "r²SCAN+U relaxation (7 atoms, 120 k-points, spin-polarised, 5 steps): 9 s on 16 vCPUs (Intel Xeon).", "r²SCAN+U single point with band energies, 3 runs (14 atoms, 128 k-points, spin-polarised): from 18 s (bands at 17 k-points) to 25 s (bands at 78 k-points) on 16 vCPUs (Intel Xeon), summing to 66 s.", "Together these used 50 vCPU-minutes."]}}